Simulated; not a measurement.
{"formula": "Cd4BeS5", "space_group": "I-4", "property": "point defect", "of": {"defect": "Cl on S's site", "site": ["S", "2c", 0, 0.5, 0.25]}, "method": {"name": "r²SCAN supercell at one k-point, searched from several starting structures in PBEsol, corrected for its size, and set against HSE06's band edges", "program": "VASP 6.6.1, with our DFT code for the band edges and the permittivity, and pydefect 0.10.1 for the correction"}, "notes": ["The remaining notes are on the crystal's structure and ground state.", "The gap in r²SCAN is typically 20 to 30% too narrow, by our tests."], "caution": "Some of these results are doubtful; see the notes after them.", "structure": {"cell": {"a": 8.922, "c": 5.691}, "sites": [["Cd", "8g", 0.1045, 0.2902, 0.4999], ["Be", "2a", 0, 0, 0], ["S", "2c", 0, 0.5, 0.25], ["S", "8g", 0.0837, 0.8217, 0.786]], "relaxed_in": "r²SCAN", "starting_structure": "a calculated one, made by putting other elements into a structure from the Materials Project or the Crystallography Open Database and relaxing it with the learned potential PET-OMat"}, "values": {"host_band_gap_eV": 2.6, "stable_charges": [1, 0], "transition_levels": [{"charges": "+1/0", "above_valence_band_eV": 2.56, "below_conduction_band_eV": 0.03, "kind": "shallow donor"}], "formation_energy_with_fermi_level_at_valence_band_top_eV": {"+1": -1.46, "0": 1.1, "-1": 4.23}, "formation_energy_with_fermi_level_in_mid_gap_eV": -0.16, "growth_for_these_energies": {"favours_the_defect": "most", "chemical_potentials_from_elements_at_0_K_eV": {"Cl": -2.07, "S": -1.62}, "in_equilibrium_with": ["the phases into which the crystal would decompose, in its place", "elemental Cd", "solid CdS from the Materials Project", "solid CdCl₂ from the Materials Project"]}}, "ground_state": {"method": "r²SCAN", "program": "our DFT code", "energy_above_hull_meV_per_atom": 25, "magnetic_order": "none"}, "notes_on_the_results": {"notes": ["Charges from +1 to −1 were calculated, in a supercell of 50 atoms whose images lie 10.6 Å apart. There, at one mean-value k-point, away from Γ, VASP relaxed eleven defect structures with PBEsol, and then, with r²SCAN, the best at each charge that the defect held. A relaxation stops, often at its first step in the second functional, once it is predicted to gain under 4 meV more in the first or 8 meV in the second, and that gain is counted. One that runs out of steps may have up to 50 meV left. The size correction (after Kumagai and Oba) uses a static permittivity of 9.1. Of two sites it is on the one that is lowest at a charge of +1, by 0.09 eV in PBEsol. Its other charges were started only there, and on another site its levels may differ.", "Aligned by the mean electrostatic potential, HSE06's valence-band top lies 0.39 eV below r²SCAN's, and its conduction-band bottom 0.17 eV above r²SCAN's, whose gap is 2.04 eV with the supercell's settings. Unless it is said below, a deep level stays put while those edges move, so its depth changes by that edge's shift.", "The level (+1/0) is shallow: no deeper state of its electron was found by a search that began in PBEsol, and a hydrogen-like model with a calculated band mass of 0.2 free-electron masses binds it by roughly 0.033 eV. No negative state was found to be stable in the gap (though the crossing (+1/−1) lies only 0.25 eV inside the conduction band).", "At a charge of +1, it has 4 Cd at 2.74 Å, where S had 4 Cd at 2.53 Å.", "At a charge of −1 it or the atoms near it can rearrange, but the best such structure that was found misses being stable by 0.53 eV where it comes nearest: it has 3 Cd at 2.52 to 2.98 Å, where S had 4 Cd at 2.53 Å (of which 1 Cd is now 3.22 Å away), and lies 1.2 Å off the site, and 2 Cd atoms have moved 0.7 to 0.8 Å off their sites.", "These energies put the crystal 25 meV per atom above its competing phases of other formulas, which is within the functional's error, so it is taken as level with them, which narrows the chemical potentials' range or fixes them.", "At a charge of −1 the extra electrons spread widely from each of the search's usual starting structures that settled in PBEsol, whose conduction band lies too low. So three distorted starting structures were relaxed again at a k-point where that band lies 0.87 eV higher. The lowest structure that kept those electrons localised was relaxed in r²SCAN at the usual k-point, and kept them there too.", "Cl₂ is taken as no richer than at 1000 K and 1 bar, and all else is at 0 K. With the Fermi level less than 1.46 eV above the valence-band top its energy is below zero, so it would form until it had pushed the Fermi level back.", "Only the nearest neighbours are listed, so longer bonds may be left out. HSE06 often makes so wide a gap too narrow, by a few tenths of an eV or, in the widest, by over 2 eV, so levels may lie further from one edge or both than is given, and one just inside the true gap may be missed. The edges' error also passes into the formation energies of charged states, and of those with a shallow or localised carrier."], "on_the_method": {"known_error": "Twenty donors' levels were 0.15 eV from measured ones on average, but the seven deeper than 0.1 eV were 0.4 off and the worst 1.4; formation energies were 0.5 eV off for Schottky and Frenkel pairs, nearly all in halides, and a like calculation of neutral oxygen vacancies was 0.8 eV off."}}, "run_times": {"this_property": ["Our DFT code, r²SCAN single point (10 atoms, 45 k-points): 7 s on 4 vCPUs (Intel Xeon 6975P-C).", "Our DFT code, HSE06 single point (10 atoms, 45 k-points): 35 s on 16 vCPUs (AMD EPYC).", "Our DFT code, r²SCAN single point with band energies (10 atoms, 5×5×5 k-mesh, bands at 4 k-points): 13 s on 4 vCPUs (AMD EPYC).", "Our DFT code, r²SCAN DFPT Γ-point phonons, permittivity and Born charges with their ground state (10 atoms, 81 k-points, further k-points of its own for the field's response): 49 s on 16 vCPUs (AMD EPYC).", "pydefect, finite-size charge corrections, 11 runs: 2 to 3 s each on 4 vCPUs, summing to 25 s.", "Its runs, timed or not, include those on the perfect crystal, and any on an element, but not those behind its hull of competing phases."]}}